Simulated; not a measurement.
{"formula": "Si2ON2", "space_group": "Cmc2_1", "property": "a dopant's or impurity's charge states, levels and formation energy", "of": {"defect": "C on N's site"}, "series": ["Guests on N's site in Si2ON2 (Cmc2_1)", "C on N's site in different crystals"], "results": {"r²SCAN": {"method": {"name": "r²SCAN supercell at one k-point, searched from several starting structures in PBEsol, corrected for its size, and set against HSE06's band edges, with the energies of the states that are stable or nearly so from a larger supercell of 160 atoms", "program": "VASP 6.6.1 for the supercells and the alignment of the band edges, and our DFT code for the host's permittivities, gap in HSE06 and competing phases, with our own scripts for the search, the relaxations and the size correction", "known_error": "As it's run here, 23 levels of single acceptors were 0.20 eV from measured ones on average, or 48% of their mean depth, and mostly too deep. It gave no value for 1 more, which may be the harder ones. The tests of the method as it's run here weren't blind: the calculation, and our rules for which values count, were refined after results on those cases had been seen, though nothing was fitted to them. With earlier builds and no larger supercell, a blind test missed our pass mark on 15 acceptors, whose depths were 0.20 eV from measured ones on average (75% of the mean depth), and mostly too large. Formation energies were checked only for 8 interstitial 3d metals in Si, and were 0.43 eV (16%) from measured ones on average, and mostly too low.", "formation_energies": "They are VASP's, all lowered by 0.11 eV, which is our DFT code's difference from it on single points at a charge of −1, each with its own elements. That is because VASP's PAW files here are lighter."}, "values": {"host_band_gap_in_HSE06_eV": 6.62, "stable_charges": [1, 0, -1], "transition_levels": [{"charges": "+1/0", "above_valence_band_eV": 0.34, "below_conduction_band_eV": 6.27}, {"charges": "0/-1", "above_valence_band_eV": 2.8, "below_conduction_band_eV": 3.82}], "formation_energy_with_fermi_level_at_valence_band_top_eV": {"+1": 1.59, "0": 1.94, "-1": 4.74}, "formation_energy_with_fermi_level_in_mid_gap_eV": 1.43, "growth_for_these_energies": {"favours_the_defect": "most", "chemical_potentials_from_elements_at_0_K_eV": {"C": 0.0, "N": -1.86}, "in_equilibrium_with": ["elemental C", "solid SiC from the Materials Project", "solid SiO₂ from the Materials Project"]}, "unpaired_electrons": {"+1": 0, "0": 1, "-1": 0}, "capture_of_a_carrier": {"charge_before": 0, "captures": "electron", "zero_phonon_line_eV": 3.82, "relaxation_energy_eV": 0.96, "mean_phonon_energy_meV": 99, "huang_rhys_factor": 9.7, "classical_barrier_to_nonradiative_capture_eV": 2.14, "emission_peak_if_radiative_eV": 2.86, "emission_width_at_300_K_eV": 0.74}}, "bader_charges": {"method": "Bader's partition of r²SCAN's density in our DFT code, on VASP's structures and spins, in units of e. They are usually much smaller than formal charges.", "by_the_cell's_charge": {"+1": {"guest": -1.96, "atom_that_it_replaces": -2.41, "nearest_neighbours": [{"element": "Si", "count": 3, "mean_charge": 3.22, "in_the_perfect_crystal": 3.26}]}, "0": {"guest": -2.32, "atom_that_it_replaces": -2.41, "nearest_neighbours": [{"element": "Si", "count": 3, "mean_charge": 3.21, "in_the_perfect_crystal": 3.26}]}, "−1": {"guest": -2.95, "atom_that_it_replaces": -2.41, "nearest_neighbours": [{"element": "Si", "count": 3, "mean_charge": 3.2, "in_the_perfect_crystal": 3.26}]}}}, "second_code": {"method": "Our DFT code repeated the stable states in r²SCAN as single points on VASP's structures and spins, with its own PAW files and its own energies of the elements. It then searched each for a lower electronic state, with the spin free and the atoms held. The structures, the band edges, any change in a larger supercell and any hydrogen-like estimate are taken from the first calculation, so those aren't checked.", "levels_above_valence_band": {"(+1/0)": {"VASP_eV": 0.34, "dft_eV": 0.36, "difference_as_percent_of_the_gap": 0.3}, "(0/−1)": {"VASP_eV": 2.8, "dft_eV": 2.77, "difference_as_percent_of_the_gap": -0.4}}, "formation_energy_from_the_elements_in_mid_gap": {"VASP_eV": 3.39, "dft_eV": 3.28, "difference_as_percent": -3.2}, "search_by_charge": {"+1": "It found no state more than 0.05 eV lower.", "0": "It found no state more than 0.05 eV lower.", "−1": "It found no state more than 0.05 eV lower."}}, "g0w0": {"method": "Our DFT code ran G₀W₀ from r²SCAN, without spin–orbit coupling, on the host's own cell, with a k-mesh of 3×3×3, and on the defect's closed shells, with the supercell's 80 sites and one k-point. A closed shell's quasiparticle gives the level with the atoms held, and our own code corrects that for the cell's size, taking its charge as a point. VASP's energy of the relaxation that follows is added where an electron leaves, and subtracted where one arrives. A level that takes several electrons at once is the mean of its steps. These levels weren't converged in the cell's size or checked against measurements, and a d or f level can depend strongly on the functional from which G₀W₀ starts.", "host's_gap_eV": 7.62, "levels": {"(+1/0)": {"r²SCAN's_level_as_percent_of_HSE06's_gap": 5, "doubt": "Our DFT code warned of this quasiparticle, or it mixes several of r²SCAN's orbitals.", "G₀W₀'s_level_above_its_valence_band_eV": 0.65, "as_percent_of_its_gap": 9, "steps": [{"from_charge": 1, "to_charge": 0, "G₀W₀'s_level_with_the_atoms_held_eV": 1.15, "r²SCAN's_relaxation_energy_eV": 0.57, "change_in_a_larger_supercell_eV": 0.07}]}, "(0/−1)": {"r²SCAN's_level_as_percent_of_HSE06's_gap": 42, "G₀W₀'s_level_above_its_valence_band_eV": 3.3, "as_percent_of_its_gap": 43, "steps": [{"from_charge": -1, "to_charge": 0, "G₀W₀'s_level_with_the_atoms_held_eV": 2.37, "r²SCAN's_relaxation_energy_eV": 0.94, "change_in_a_larger_supercell_eV": -0.02}]}}}}, "HSE06": {"method": {"name": "HSE06 supercell at one k-point, with the atoms relaxed from where r²SCAN left them after a search in PBEsol, and corrected for its size, with r²SCAN's changes of energy in a larger supercell of 160 atoms", "program": "Our DFT code, after the semilocal runs in VASP 6.6.1, with our own scripts for the search, the relaxations and the size correction", "known_error": "As it's run here, 22 levels of single acceptors were 0.12 eV from measured ones on average, or 29% of their mean depth. It gave no value for 2 more, which may be the harder ones. The tests of the method as it's run here weren't blind: the calculation, and our rules for which values count, were refined after results on those cases had been seen, though nothing was fitted to them."}, "values": {"host_band_gap_eV": 6.6, "stable_charges": [1, 0, -1], "transition_levels": [{"charges": "+1/0", "above_valence_band_eV": 0.14, "below_conduction_band_eV": 6.46}, {"charges": "0/-1", "above_valence_band_eV": 2.66, "below_conduction_band_eV": 3.93}], "capture_of_a_carrier": {"charge_before": 0, "captures": "electron", "zero_phonon_line_eV": 3.93, "relaxation_energy_eV": 1.03, "mean_phonon_energy_meV": 99, "huang_rhys_factor": 10.4, "classical_barrier_to_nonradiative_capture_eV": 2.04, "emission_peak_if_radiative_eV": 2.9, "emission_width_at_300_K_eV": 0.77}}}, "DD-RSH-CAM": {"method": {"name": "DD-RSH-CAM supercell at one k-point, with the atoms relaxed from where r²SCAN left them after a search in PBEsol, and corrected for its size, with r²SCAN's changes of energy in a larger supercell of 160 atoms", "program": "Our DFT code, after the semilocal runs in VASP 6.6.1, with our own scripts for the search, the relaxations and the size correction", "known_error": "As it's run here, 20 levels of single acceptors were 0.53 eV from measured ones on average, or 122% of their mean depth, and mostly too deep. We count that as a miss. It gave no value for 4 more, which may be the harder ones. The tests of the method as it's run here weren't blind: the calculation, and our rules for which values count, were refined after results on those cases had been seen, though nothing was fitted to them."}, "values": {"host_band_gap_eV": 8.13, "stable_charges": [1, 0, -1], "transition_levels": [{"charges": "+1/0", "above_valence_band_eV": 1.0, "below_conduction_band_eV": 7.13}, {"charges": "0/-1", "above_valence_band_eV": 3.81, "below_conduction_band_eV": 4.32}]}}}, "formation_energy_from_the_elements_in_mid_gap": {"about": "The guest comes from its element at 0 K, and any atom that it replaces returns to its own, so no compound limits their chemical potentials. The Fermi level is in the middle of HSE06's gap, and each method has its own lowest charge there. The elements have r²SCAN's structures and magnetic orders in each method, but for weak moments and moves worth under 0.05 eV, and any change that r²SCAN found in a larger supercell is added in each. Unless it's noted otherwise, the r²SCAN and rev-vdW-DF2 values are VASP's, shifted by our DFT code's difference from it on single points in r²SCAN. The HSE06 value comes from the same code and supercells as its levels, with no dispersion forces. The rev-vdW-DF2 value comes from single points in VASP on r²SCAN's structures and spins, at each charge within 0.5 eV of the lowest in r²SCAN. HSE06's and rev-vdW-DF2's formation energies haven't been checked against measurements.", "r²SCAN": {"program": "VASP, shifted towards our DFT code", "charge": -1, "energy_eV": 3.28}, "HSE06": {"program": "our DFT code", "charge": -1, "energy_eV": 3.18, "by_charge_with_fermi_level_at_valence_band_top_eV": {"+1": 3.68, "0": 3.82, "−1": 6.48}}, "rev-vdW-DF2": {"program": "VASP, shifted towards our DFT code", "charge": -1, "energy_eV": 3.08}, "agreement": {"on_the_sign": "they agree", "spread_eV": 0.2, "spread_as_percent_of_the_mean_size": 6}}, "explaining_quantities": {"about": "These are for the first supercell, and the charges that came out stable, except those whose energy is only an estimate. Each functional relaxes from the last one's structure, and stops once it's predicted to gain under 8 meV more (16 in r²SCAN, after its first step), so distances may be a few hundredths of an Å off its own minimum, or still the last one's. One k-point can split bonds that should be equal, by as much as 6% for a soft centre in a narrow gap, and so a splitting of that size doesn't show a real distortion. A guest's move off its site may be false too. Orbitals are Kohn–Sham ones at the supercell's one k-point, which misses the band edges, and count from that functional's own valence-band top with no correction for the cell's charge, so they aren't transition levels. The nearest atoms needn't all be bonded.", "host_band_edges_on_r²SCAN's_structure_with_the_mean_potentials_aligned": {"r²SCAN": {"valence_band_top_eV": 0.0, "conduction_band_bottom_eV": 5.63}, "HSE06": {"valence_band_top_eV": -0.72, "conduction_band_bottom_eV": 5.9}}, "host_static_permittivity_in_r²SCAN_principal_values": [5.4, 6.1, 6.5], "r²SCAN": {"moments_and_shares": "within VASP's atomic spheres", "nearest_atoms_of_the_replaced_atom_Å": {"Si": [1.72, 1.72, 1.73]}, "by_charge": {"+1": {"nearest_atoms_Å": {"Si": [1.83, 1.83, 1.84]}, "guest_off_its_site_Å": 0.05, "largest_move_of_a_host_atom_Å": 0.13, "the_cell's_moment_μB": 0, "highest_filled_orbital": {"eV": -0.2, "percent_on_the_guest": 2}, "lowest_empty_orbital": {"eV": 0.17, "percent_on_the_guest": 53}}, "0": {"no_atom_moved_in_this_functional": true, "nearest_atoms_Å": {"Si": [1.79, 1.8, 1.8]}, "guest_off_its_site_Å": 0.04, "largest_move_of_a_host_atom_Å": 0.12, "the_cell's_moment_μB": 1, "moment_on_the_guest_μB": 0.4, "highest_filled_orbital": {"eV": -0.05, "percent_on_the_guest": 18}, "lowest_empty_orbital": {"eV": 2.12, "percent_on_the_guest": 64}}, "-1": {"no_atom_moved_in_this_functional": true, "nearest_atoms_Å": {"Si": [1.73, 1.74, 1.74]}, "guest_off_its_site_Å": 0.17, "largest_move_of_a_host_atom_Å": 0.21, "the_cell's_moment_μB": 0, "highest_filled_orbital": {"eV": 1.63, "percent_on_the_guest": 63}, "lowest_empty_orbital": {"eV": 6.22, "percent_on_the_guest": 1}}}}, "HSE06": {"moments_and_shares": "Hirshfeld's and Voronoi's, in our DFT code", "nearest_atoms_of_the_replaced_atom_Å": {"Si": [1.72, 1.72, 1.73]}, "by_charge": {"+1": {"nearest_atoms_Å": {"Si": [1.86, 1.86, 1.87]}, "guest_off_its_site_Å": 0.07, "largest_move_of_a_host_atom_Å": 0.16, "the_cell's_moment_μB": 0, "highest_filled_orbital": {"eV": -0.22, "percent_on_the_guest": 1}, "lowest_empty_orbital": {"eV": 1.03, "percent_on_the_guest": 65}}, "0": {"nearest_atoms_Å": {"Si": [1.8, 1.81, 1.81]}, "guest_off_its_site_Å": 0.05, "largest_move_of_a_host_atom_Å": 0.12, "the_cell's_moment_μB": 1, "moment_on_the_guest_μB": 0.62, "highest_filled_orbital": {"eV": 0.02, "percent_on_the_guest": 41}, "lowest_empty_orbital": {"eV": 3.17, "percent_on_the_guest": 63}}, "-1": {"nearest_atoms_Å": {"Si": [1.74, 1.74, 1.74]}, "guest_off_its_site_Å": 0.16, "largest_move_of_a_host_atom_Å": 0.2, "the_cell's_moment_μB": 0, "highest_filled_orbital": {"eV": 1.81, "percent_on_the_guest": 62}, "lowest_empty_orbital": {"eV": 7.18, "percent_on_the_guest": 1}}}}, "DD-RSH-CAM": {"moments_and_shares": "Hirshfeld's and Voronoi's, in our DFT code", "nearest_atoms_of_the_replaced_atom_Å": {"Si": [1.72, 1.72, 1.73]}, "by_charge": {"+1": {"nearest_atoms_Å": {"Si": [1.87, 1.88, 1.88]}, "guest_off_its_site_Å": 0.04, "largest_move_of_a_host_atom_Å": 0.18, "the_cell's_moment_μB": 0, "highest_filled_orbital": {"eV": -0.24, "percent_on_the_guest": 0}, "lowest_empty_orbital": {"eV": 2.73, "percent_on_the_guest": 69}}, "0": {"nearest_atoms_Å": {"Si": [1.81, 1.81, 1.81]}, "guest_off_its_site_Å": 0.05, "largest_move_of_a_host_atom_Å": 0.12, "the_cell's_moment_μB": 1, "moment_on_the_guest_μB": 0.64, "highest_filled_orbital": {"eV": 0.07, "percent_on_the_guest": 46}, "lowest_empty_orbital": {"eV": 5.13, "percent_on_the_guest": 63}}, "-1": {"nearest_atoms_Å": {"Si": [1.74, 1.74, 1.74]}, "guest_off_its_site_Å": 0.15, "largest_move_of_a_host_atom_Å": 0.2, "the_cell's_moment_μB": 0, "highest_filled_orbital": {"eV": 2.14, "percent_on_the_guest": 64}, "lowest_empty_orbital": {"eV": 8.74, "percent_on_the_guest": 1}}}}}, "structure": {"host": {"relaxed_in": "r²SCAN", "relaxed_by": "our DFT code", "cell": {"a": 8.885, "b": 5.501, "c": 4.856}, "sites": [["Si", "8b", 0.1768, 0.1507, 0], ["O", "4a", 0, 0.2111, 0.0515], ["N", "8b", 0.2182, 0.1241, 0.6551]], "starting_structure": "a measured one from the Crystallography Open Database"}, "defect_in_r²SCAN": {"supercell_vectors_Å": [[8.885, -5.501, 0.0], [-8.885, -5.501, 0.0], [0.0, -5.501, -9.712]], "the_16_nearest_atoms_from_the_guest_by_charge_Å": {"+1": [["Si", 0.95, 1.34, -0.81], ["Si", -0.43, 0.18, 1.77], ["Si", -0.47, -1.58, -0.83], ["O", 2.48, 0.94, -0.52], ["O", -2.03, -1.8, -0.53], ["N", 0.49, -2.73, 0.0], ["O", -2.0, 0.54, 1.86], ["N", -0.06, -1.35, 2.45], ["N", -0.08, -1.37, -2.48], ["N", 0.52, 2.8, -0.01], ["N", 0.5, 1.41, -2.45], ["N", 0.52, 1.42, 2.45], ["Si", 0.87, -2.58, 1.69], ["Si", -0.43, 0.16, -3.2], ["Si", 0.89, 2.93, 1.68], ["O", -1.99, 0.49, -2.9]], "0": [["Si", -0.37, 0.16, 1.75], ["Si", 0.99, 1.28, -0.78], ["Si", -0.38, -1.58, -0.79], ["O", 2.55, 0.91, -0.51], ["O", -1.95, -1.93, -0.55], ["N", 0.02, -1.37, 2.46], ["N", 0.58, -2.76, 0.01], ["N", 0.01, -1.4, -2.46], ["O", -1.94, 0.5, 2.01], ["N", 0.63, 2.79, 0.0], ["N", 0.61, 1.39, -2.45], ["N", 0.59, 1.4, 2.46], ["Si", -0.33, 0.14, -3.17], ["Si", 0.94, -2.59, 1.68], ["Si", 0.96, 2.9, 1.69], ["O", -1.9, 0.47, -2.91]], "-1": [["Si", -0.26, 0.11, 1.71], ["Si", 1.05, 1.18, -0.71], ["Si", -0.25, -1.56, -0.72], ["O", -1.81, -2.07, -0.54], ["N", 0.13, -1.44, -2.42], ["O", 2.66, 0.89, -0.49], ["N", 0.77, 2.75, 0.03], ["O", -1.82, 0.42, 2.16], ["N", 0.14, -1.41, 2.49], ["N", 0.76, 1.35, -2.42], ["N", 0.71, -2.81, 0.03], ["N", 0.68, 1.36, 2.49], ["Si", -0.19, 0.1, -3.12], ["Si", 1.06, -2.62, 1.7], ["O", -1.77, 0.45, -2.93], ["Si", 1.08, 2.84, 1.71]]}}}, "notes": {"on all the methods": ["Charges from +1 to −1 were calculated, in a supercell of 80 atoms whose images lie 10.4 Å apart. There, at one mean-value k-point, away from Γ, VASP relaxed 31 defect structures with PBEsol, and then, with r²SCAN, the best at each charge that the defect held. A relaxation stops, often at its first step in the second functional, once it is predicted to gain under 4 meV more in the first or 8 meV in the second (16 after its first step), and that gain is counted. One that runs out of steps may have up to 50 meV left. The size correction (after Kumagai and Oba) uses a static permittivity of 5.4 to 6.5 by axis. Of the structures in PBEsol, 12 began from random distortions, at charges of +1, 0 and −1. Where PBEsol left other forms near the best there, the lowest few were relaxed in r²SCAN too. That stage found no clearly lower state that is counted.", "Only the nearest neighbours are listed, so longer bonds may be left out.", "Every value leaves out spin–orbit coupling, which in r²SCAN hardly changes the host's gap.", "The host was relaxed with its symmetry kept. On a coarser k-mesh that both codes took, VASP's gap with the supercell's PAW files differs from our DFT code's in HSE06 by +0.005 eV (+0.1%), and in DD-RSH-CAM by +0.015 eV (+0.2%).", "DD-RSH-CAM's share of exact exchange comes from the electronic permittivity in r²SCAN, and wasn't made self-consistent. Fitted to the screening in the random-phase approximation on r²SCAN's bands, its inverse range is 1.41 Å⁻¹.", "The search can still miss a lower structure. In 91 settled defects of a random sample, twelve further random starting structures at each charge that they held lowered the least energy at some Fermi level by over 0.1 eV in 11, in r²SCAN's first supercell. The median of those falls was 0.4 eV (17% of the gap), and the largest 1.9 eV. Counting unstable charges too, 27 of 424 states fell by over 0.1 eV. This record's values include no such further random structures.", "To scale any error here, 0.1 eV is 1.5% of this crystal's gap in HSE06. The tests and other runs of ours that the methods' notes cite mostly used earlier builds of the programs."], "on r²SCAN": ["Aligned by the mean electrostatic potential, HSE06's valence-band top lies 0.72 eV below r²SCAN's, and its conduction-band bottom 0.27 eV above r²SCAN's, whose gap is 5.63 eV with the supercell's settings. Unless it is said below, a deep level stays put while those edges move, so its depth changes by that edge's shift.", "With r²SCAN, VASP also relaxed the states that are stable or nearly so in a larger supercell, of 160 atoms whose images lie 13.2 Å apart, and corrected them likewise. That changed their energies by −0.10 eV at +1, −0.03 eV at 0 and −0.05 eV at −1. The results include those changes, while the structures and the relaxation that follows a capture are the first cell's. Any other charge takes the change of the nearest one that was repeated. Counting from the valence-band top, the first cell alone gave (+1/0) at 0.27 eV; (0/−1) at 2.82 eV.", "At a charge of −1, it has 3 Si at 1.74 Å, where N had 3 Si at 1.72 Å. At a charge of 0, with one unpaired electron and 71% of the atoms' spin on one C, it has 3 Si at 1.80 Å, where N had 3 Si at 1.72 Å. At a charge of +1, it has 3 Si at 1.83 Å, where N had 3 Si at 1.72 Å.", "At a charge of 0 the defect can capture an electron from the conduction-band bottom, which frees 3.82 eV. The atoms then move, by 1.3 amu^½ Å in mass-weighted distance, and give 0.96 eV to phonons, so the emission peaks at 2.86 eV. Of that relaxation, 0.31 eV is the correction for the cell's size, mostly for the ions' polarisation beyond it. The motion and its forces are only those within the cell. By the forces that set off that motion, the phonons' mean energy is 99 meV, and so the Huang–Rhys factor is 9.7. That makes the band 0.72 eV wide at half its height in the cold, and 0.74 eV at 300 K. The two states' parabolas cross 2.1 eV up, which is the classical barrier to capture without light. Any error in HSE06's gap passes into these energies. Stiff modes rule the phonons' mean energy, so the Huang–Rhys factor is a lower bound. The electron is taken from its band's edge, though by this method it first traps itself in this crystal, by perhaps 0.17 eV, which would lower the zero-phonon line by as much. In our tests of an earlier version of this method in GaN, emission peaks were 0.15 to 0.9 eV too low, or 4 to 26% of its gap.", "N₂ and O₂ are taken as no richer than at 1000 K and 1 bar, and all else is at 0 K. With the Fermi level less than 1.88 eV below the conduction-band bottom its energy is below zero, so it would form until it had pushed the Fermi level back.", "The level (+1/0) lies inside r²SCAN's own valence band, and would leave the gap if it moved with that edge to HSE06's. By this method, the last hole at a charge of +1 is bound hardly more deeply, if at all, than one that traps itself in the perfect crystal, which gains 0.26 eV with its self-interaction avoided. So it may belong or pass to the host, and that charge may not be stable. HSE06 often makes so wide a gap too narrow, by a few tenths of an eV or, in the widest, by over 2 eV, so levels may lie further from one edge or both than is given, and one just inside the true gap may be missed. The edges' error also passes into the formation energies of charged states, and of those with a shallow or localised carrier.", "The chemical potentials rest on energies at 0 K in r²SCAN, by our DFT code, of the elements, the host and any competing phases, each relaxed within its symmetry and searched for lower magnetic states in small cells. Those phases were picked from lists of known and predicted crystals by earlier calculations and learned potentials' estimates, so one may have been missed. Unmeasured cells that seem to be only the host with a little of the guest weren't counted."], "on HSE06": ["Our DFT code then relaxed the perfect cell and three of the defect's structures in HSE06, on the same lattice. The perfect cell's atoms hardly moved. The valence-band top and the gap of 6.60 eV are HSE06's by our DFT code for the crystal's own cell, whose atoms were relaxed likewise, but on a k-mesh and with its symmetry kept. That narrowed the gap by 0.02 eV.", "At each structure's end our DFT code searched for a lower electronic state, with the net spin free. The atoms were held in that search, so it can miss a state that is lower only once they have moved. For the states that count it found none more than 0.03 eV lower.", "With r²SCAN, VASP also relaxed the states that are stable or nearly so in a larger supercell, of 160 atoms whose images lie 13.2 Å apart, and corrected them likewise. That changed their energies by −0.10 eV at +1, −0.03 eV at 0 and −0.05 eV at −1. HSE06 wasn't run in that cell, and its energies at those charges are given the same changes. Any other charge takes the change of the nearest one that was repeated.", "As the Fermi level rises through the gap, the defect's charge goes from +1 to 0, then −1. (+1/0) lies 0.14 eV above the valence-band top and 6.46 eV below the conduction-band bottom. (0/−1) lies 2.66 eV above the valence-band top and 3.93 eV below the conduction-band bottom.", "Counting from the valence-band top, the study from r²SCAN's energies, in HSE06's gap of 6.62 eV on r²SCAN's structure, has (+1/0) at 0.34 eV; (0/−1) at 2.80 eV.", "At a charge of −1, it has 3 Si at 1.74 Å, where N had 3 Si at 1.72 Å. At a charge of 0, with one unpaired electron and 62% of the atoms' spin on one C, it has 3 Si at 1.81 Å, where N had 3 Si at 1.72 Å. At a charge of +1, it has 3 Si at 1.86 Å, where N had 3 Si at 1.72 Å.", "The defect's own relaxation in HSE06 gained 0.04 eV at +1, 0.01 eV at 0 and 0.00 eV at −1.", "At a charge of 0 the defect can capture an electron from the conduction-band bottom, which frees 3.93 eV. The atoms then move, by 1.2 amu^½ Å in mass-weighted distance, and give 1.03 eV to phonons, so the emission peaks at 2.90 eV. Of that relaxation, 0.31 eV is the correction for the cell's size, mostly for the ions' polarisation beyond it. The motion and its forces are only those within the cell. By the forces that set off that motion, the phonons' mean energy is 99 meV, and so the Huang–Rhys factor is 10. That makes the band 0.75 eV wide at half its height in the cold, and 0.77 eV at 300 K. The two states' parabolas cross 2.0 eV up, which is the classical barrier to capture without light. Any error in HSE06's gap passes into these energies. Stiff modes rule the phonons' mean energy, so the Huang–Rhys factor is a lower bound. This hybrid's light, as it's calculated here, wasn't checked against measurement.", "In the study in r²SCAN, the last hole at a charge of +1 is bound hardly more deeply, if at all, than one that traps itself in the perfect crystal, which gains 0.26 eV with its self-interaction avoided. So it may belong or pass to the host, and that charge may not be stable. HSE06 often makes so wide a gap too narrow, by a few tenths of an eV or, in the widest, by over 2 eV, so levels may lie further from one edge or both than is given, and one just inside the true gap may be missed."], "on DD-RSH-CAM": ["Our DFT code then relaxed the perfect cell and three of the defect's structures in DD-RSH-CAM, on the same lattice. The perfect cell's atoms moved by up to 0.09 Å, which gained 0.27 eV, and the defect's structures were given the same moves beforehand. The valence-band top and the gap of 8.13 eV are DD-RSH-CAM's by our DFT code for the crystal's own cell, whose atoms were relaxed likewise, but on a k-mesh and with its symmetry kept. That narrowed the gap by 0.09 eV. DD-RSH-CAM's share of exact exchange falls from 100% at short range to 31% at long range, which is the inverse of the crystal's electronic permittivity, and is half way between at 0.3 Å.", "At each structure's end our DFT code searched for a lower electronic state, with the net spin free. The atoms were held in that search, so it can miss a state that is lower only once they have moved. For the states that count it found none more than 0.03 eV lower.", "With r²SCAN, VASP also relaxed the states that are stable or nearly so in a larger supercell, of 160 atoms whose images lie 13.2 Å apart, and corrected them likewise. That changed their energies by −0.10 eV at +1, −0.03 eV at 0 and −0.05 eV at −1. DD-RSH-CAM wasn't run in that cell, and its energies at those charges are given the same changes. Any other charge takes the change of the nearest one that was repeated.", "Counting from the valence-band top, the study from r²SCAN's energies, in HSE06's gap of 6.6 eV, has (+1/0) at 0.34 eV; (0/−1) at 2.80 eV. That puts (+1/0) 6.27 eV and (0/−1) 3.82 eV below HSE06's conduction-band bottom.", "At a charge of −1, it has 3 Si at 1.74 Å, where N had 3 Si at 1.72 Å. At a charge of 0, with one unpaired electron and 64% of the atoms' spin on one C, it has 3 Si at 1.81 Å, where N had 3 Si at 1.72 Å. At a charge of +1, it has 3 Si at 1.88 Å, where N had 3 Si at 1.72 Å.", "The defect's own relaxation in DD-RSH-CAM gained 0.12 eV at +1, 0.01 eV at 0 and 0.02 eV at −1.", "Of that relaxation, 0.31 eV is the correction for the cell's size, mostly for the ions' polarisation beyond it. The motion and its forces are only those within the cell. That makes the band 0.79 eV wide at half its height in the cold, and 0.81 eV at 300 K. The two states' parabolas cross 2.3 eV up, which is the classical barrier to capture without light. Any error in DD-RSH-CAM's gap passes into these energies. Stiff modes rule the phonons' mean energy, so the Huang–Rhys factor is a lower bound. This hybrid's light, as it's calculated here, wasn't checked against measurement.", "In the study in r²SCAN, the last hole at a charge of +1 is bound hardly more deeply, if at all, than one that traps itself in the perfect crystal, which gains 0.26 eV with its self-interaction avoided. So it may belong or pass to the host, and that charge may not be stable. In our tests on oxides of Zn, Cd or main-group metals, DD-RSH-CAM's gap was usually wider than the measured one, in nine of them by 0.7 eV on average. So this gap may be too wide, and levels may lie nearer one edge or both than is given."]}, "run_times": ["HSE06 single point, with a search for lower states, in our DFT code (80 atoms): 199 s on 8 vCPUs (AMD EPYC).", "HSE06 relaxation, with a search for lower states, in our DFT code (80 atoms): 94 s on 8 vCPUs (AMD EPYC).", "HSE06 band edges of the host in our DFT code (10 atoms): 11 s on 16 vCPUs (AMD EPYC).", "HSE06 relaxation of the host's own cell in our DFT code (10 atoms): 100 s on 8 vCPUs (Intel Xeon).", "HSE06 band edges of the host in our DFT code (10 atoms): 27 s on 8 vCPUs (Intel Xeon).", "HSE06 relaxation, with a search for lower states, in our DFT code, 3 runs (80 atoms): 13 to 26 s each on one H200.", "DD-RSH-CAM single point, with a search for lower states, in our DFT code (80 atoms): 254 s on 8 vCPUs (AMD EPYC).", "DD-RSH-CAM relaxation, with a search for lower states, in our DFT code (80 atoms): 207 s on 8 vCPUs (AMD EPYC).", "DD-RSH-CAM band edges of the host in our DFT code (10 atoms): 16 s on 16 vCPUs (AMD EPYC).", "DD-RSH-CAM relaxation of the host's own cell in our DFT code (10 atoms): 52 s on 8 vCPUs (AMD EPYC).", "DD-RSH-CAM band edges of the host in our DFT code (10 atoms): 79 s on 8 vCPUs (Intel Xeon).", "DD-RSH-CAM relaxation, with a search for lower states, in our DFT code, 3 runs (80 atoms): 25 to 27 s each on one H200.", "HSE06 single point, with a search for lower states, in our DFT code (80 atoms): 9 s on one H200.", "DD-RSH-CAM single point, with a search for lower states, in our DFT code (80 atoms): 14 s on one H200.", "HSE06 single point of a reference in our DFT code, 2 runs (2 to 4 atoms): 6 to 24 s each on 8 vCPUs (AMD EPYC).", "r²SCAN single point, with a search for lower states, in our DFT code, 4 runs (80 atoms): 34 to 186 s each on 8 vCPUs (AMD EPYC, Intel Xeon).", "r²SCAN single point of a reference in our DFT code, 2 runs (2 to 4 atoms): 3 to 4 s each on 8 vCPUs (AMD EPYC).", "G₀W₀ of the host in our DFT code (10 atoms): 10 s on 16 vCPUs (AMD EPYC).", "G₀W₀ of a doped supercell in our DFT code, 2 runs (80 atoms): 47 to 52 s each on 16 vCPUs (AMD EPYC)."]}